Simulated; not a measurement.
{"formula": "NaCe3S6", "space_group": "Cmc2_1", "property": "magnetic ground state among collinear orders", "method": {"name": "r²SCAN", "program": "dft", "known_error": "On compounds of Ce, Yb and the actinides in our tests, it told rightly whether a magnet has a net moment or is an antiferromagnet in 29 of 41, and gave moments to 30 of 43 that have no magnetic order. Its competing phases and elements may have used any of our builds. Put on one zero, their energies agreed within 0.13 meV per atom in nine of ten, but about one magnetic run in fifty ended in another state."}, "notes": ["The moments are spins alone, and a site's is that within a sphere whose radius is about 0.4 of its atom's shortest bond.", "A label such as Ce2 counts that element's sites, in the structure's order.", "r²SCAN leaves the 4f electron of trivalent Ce at the Fermi level, which can make an insulator a metal. A partly filled 4f shell has several states in r²SCAN, and a calculation can end in one that is up to 0.1 eV per atom above the lowest.", "Beside the open 4f shell of trivalent Ce, Eu or Yb, the gap in r²SCAN usually opens at the 4f levels, and was 4 to 8 times too narrow in our tests on five oxides.", "The moment on Ce is the spin alone, without the orbital moment, which opposes the spin and is usually larger."], "caution": "Some of these results are doubtful; see the notes after them.", "structure": {"cell": {"a": 10.687, "b": 13.266, "c": 6.928}, "sites": [["Na", "4a", 0, 0.1708, 0], ["Ce", "4a", 0, 0.3948, 0.394], ["Ce", "8b", 0.1831, 0.1065, 0.4916], ["S", "4a", 0, 0.0077, 0.2548], ["S", "4a", 0, 0.2339, 0.6295], ["S", "8b", 0.161, 0.4704, 0.6873], ["S", "8b", 0.1746, 0.2712, 0.229]], "relaxed_in": "r²SCAN", "starting_structure": "a calculated one from the Alexandria database"}, "values": {"magnetic_order": "antiferromagnetic", "kind_of_order_is_decided_in_this_method": false, "net_moment_μB_per_formula_unit": 0.0, "site_moments_μB": {"Ce2": [0.56, -0.56], "S2": [0.03, -0.03]}, "list_of_orders": [{"order": "the ground state's order (spins opposed in none of the Ce2–Ce2 pairs at 3.91 Å, all at 4.47 Å, all at 5.34 Å, all at 5.94 Å and none at 6.78 Å)", "energy_meV_per_magnetic_atom": -0.3}, {"order": "spins opposed in none of the Ce2–Ce2 pairs at 3.91 Å, all at 4.47 Å, none at 5.34 Å, all at 5.94 Å and 2/3 at 6.78 Å", "energy_meV_per_magnetic_atom": -0.2}, {"order": "spins opposed in none of the Ce2–Ce2 pairs at 3.91 Å, half at 4.47 Å, half at 5.34 Å, half at 5.94 Å and none at 6.78 Å", "energy_meV_per_magnetic_atom": -0.1}, {"order": "spins opposed in none of the Ce2–Ce2 pairs at 3.91 Å, half at 4.47 Å, half at 5.34 Å, half at 5.94 Å and 2/3 at 6.78 Å", "energy_meV_per_magnetic_atom": -0.1}, {"order": "parallel spins", "energy_meV_per_magnetic_atom": 0}]}, "ground_state": {"method": "r²SCAN", "program": "dft", "energy_above_hull_meV_per_atom": 45}, "notes_on_the_results": {"notes": ["By their coarse meshes of k-points, the list's energies can be several meV off.", "The lowest orders that were compared lie within 1 meV per magnetic atom of each other, so in this method the crystal would order only below about 10 K, if at all, unless other pairs of spins couple more strongly.", "The magnetic order is undecided, since the lowest states are too close to rank with confidence. One of them has a net moment of 1.0 μB per formula unit, and the values are for another. Spins are parallel out to 3.91 Å, and opposed in all of the Ce2–Ce2 pairs at 4.47 Å and in all at 5.34 Å. The spins form alternating (001) layers, 3.5 Å apart. The pairs that S bridges at over 140° are Ce–S–Ce at 5.34 Å (144°) and 5.94 Å (176°), all opposed.", "This is the lowest state found from 15 collinear starts. The list's distances and energies, per magnetic atom, are from rougher runs with fewer k-points, on the structure relaxed from parallel spins. With the full k-points, and relaxed only where that promised a gain, this state lies 0.3 meV per magnetic atom below parallel spins. Relaxing this order promised next to no gain, so its structure is the one to which the parallel start relaxed. The list leaves out further states, from 0.0 up. The atoms that count as magnetic here are 2/3 of the Ce."]}}